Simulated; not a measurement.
{"property": "core-level binding energies and their shifts (XPS)", "surface": "bare NiSi(010), in the setting Pnma, whose b is the shortest axis", "species": "iPrOH (isopropanol), adsorbed whole. Its O is bonded to 1 Si of the surface.", "structure_from": "r²SCAN+rVV10 in our DFT code relaxed it, after a search with a learned potential. It's the lowest structure found in which the adsorbate stays whole, and its reactions, which may lead lower, weren't searched for. In that functional it lies at -1.28 eV from the clean slab and the free adsorbate.", "series": ["Core levels after adsorption of water and the alcohols, ROH, on bare NiSi(010), in the setting Pnma, whose b is the shortest axis, changing the group R", "Core levels after adsorption of iPrOH on bare silicides and aluminides, changing the compound"], "slab": "The slab was cut from the bulk crystal, with 5 atomic layers. The lowest 2 are held at the bulk's places. Here its cell has 40 Ni, 40 Si, 3 C, O and 8 H in all, on 1.13 nm², which makes 0.89 of the added species per nm². This five-layer slab takes a (1×2) distortion of up to 0.5 Å, which is calculated and not a measured one, and an adsorbate can change it. The clean face is metastable, as a rearranged form of a slab of 80 atoms lies about 0.1 eV lower in r²SCAN+rVV10.", "definition": "A binding energy is the energy that takes one electron out of that atom's core shell, with the other electrons relaxed and the nuclei held, as in the main line of an X-ray photoelectron spectrum (XPS). It counts from the Fermi level. For a shift from a gas, the clean face's work function is added. A shift is this line less the other, so that a positive one is a higher binding energy. Its initial-state part is the change in the depth of the shell's Kohn–Sham level without a hole, and its final-state part is the rest, which is negative where the hole is better screened. Satellites, multiplets and vibrations are left out.", "method": "Plane-wave PAW DFT in VASP 6.6.1, in r²SCAN, RPBE and PBEsol, all on that one structure, with a cutoff of 450 eV, real-space projectors, Gaussian smearing of 0.15 eV, a shifted 3×3 mesh, and the Coulomb kernel cut off across the vacuum. The PAW files are Ni, Si_GW, C, O and H. Each energy is the difference of two self-consistent total energies, with and without the hole (ΔSCF). The hole is spherical and has no spin, and the rest of the core is frozen. The runs have no spin. The electron goes to the Fermi level. Our own classical correction, for a charge and its mirror image with the calculated dipole, takes out the repulsion of the hole's periodic images. Charges are Bader's, from critic2, and count the hole's own. They're only a rough guide to a shift, since a hole makes its atom's basin swell, and the border between two atoms of one element moves easily. So a species' gain of Bader electrons overstates what the hole draws from the slab, most of all where its atom is bonded to the surface. A bond here is a distance within about 0.4 Å of the sum of two covalent radii.", "scale": "The calculation gives only differences, so each functional is made to match one measured line of each element, which no shift depends on: O 1s at 539.9 eV in H2O gas (as given by Ozaki et al., 2016); C 1s at 290.84 eV in CH4 gas (as given by Wang and Chong, 2025); Si 2p3/2 at 107.1 eV in SiH4 gas (our estimate from the 107.3 eV that Ozaki et al., 2016 give for Si 2p, which we take for the doublet's centre); Ni 2p3/2 at 852.8 eV from the Fermi level in NiAl (as given by Hsu et al., 1988).", "known_errors": "Our lab check was on faces of metals, clean and with atoms or small molecules. r²SCAN missed 19 measured shifts of the substrate's own top atoms by 0.07 eV on average, or 20% of their mean size (RPBE by 0.06 eV and PBEsol by 0.06 eV), and by 0.1 at most, and had the right sign in 15 of the 15 of 0.2 eV or more. It missed 34 binding energies by 0.20 eV on average, or 0.05% (RPBE by 0.26 eV and PBEsol by 0.27 eV), and by 0.7 at most. In a change of those from one species or surface to another it missed by 0.29 eV, or 23% of the changes' mean size. That met our own marks. It had no case like this one, with such a species on this sort of substrate, so these values' errors may be larger. The scale of Ni is set in a metallic crystal, and carries over to other materials less well. On such scales r²SCAN's binding energies of gases were off from measurements by -0.1 to +0.1 eV for Sn, -1.2 to -0.3 eV for Ti, -1.1 to -0.3 eV for Cr, +0.3 to +0.4 eV for Fe and +0.2 to +0.9 eV for Co (at most 0.3%), and no other element was tested. A distance between such a line and another element's has that error too, and shifts between like compounds should be surer. On the molecules by which we chose the PAW files, r²SCAN's shifts differed on average from those of all-electron PySCF, whose whole core relaxes, by 0.03 eV for O (2%; 8 molecules; 0.05 eV in the final-state part alone), 0.05 eV for C (1%; 10 molecules; 0.03 eV in the final-state part alone), 0.18 eV for Si (7%; 6 molecules; 0.11 eV in the final-state part alone) and 0.08 eV for Ni (8%; 3 molecules; 0.23 eV in the final-state part alone). In tests on Al, Cu or Ru, a line moved by 0.02 eV on average and 0.07 at most with the holes twice as far apart, at the same coverage (6 holes, in PBEsol); by 0.01 eV on average and 0.02 at most with a finer k-mesh (6 holes, in PBEsol); by 0.04 eV on average and 0.14 at most with a cutoff of 600 eV and exact projectors (6 holes, in r²SCAN). At the top of a tall species the holes' distance moved one by 0.11 eV. No thicker slab of a metal was tested. No shift of a surface species from a free molecule was checked against measurements, and such a one also has the error of the face's vacuum level. The lines are for this coverage, and include the field of the species in the other cells. In three PBEsol tests outside metals, a quarter of the coverage moved a line by 0.14 to 0.37 eV, or 14 to 27% of the species' change to the vacuum level. A line also depends on its structure: bonds 0.02 Å shorter moved one molecule's Hf 4f by 0.22 eV.", "substrate": {"about": "Its own lines are of a hole in a supercell of 96 atoms of the bulk crystal, at the slab's calculated lattice. The scales' crystals have lattices of their own, so even a pure metal's line can differ a little from the one that sets its scale.", "binding_energy_eV": {"Ni 2p3/2": {"r²SCAN": 853.74, "RPBE": 853.68, "PBEsol": 853.66}, "Si 2p3/2": {"r²SCAN": 99.57, "RPBE": 99.68, "PBEsol": 99.77}}, "clean_face's_work_function_eV": {"r²SCAN": 4.72, "RPBE": 4.54, "PBEsol": 4.73}, "work_function_with_the_species_in_r²SCAN_eV": 3.79}, "lines": [{"line": "O 1s", "atom": "O1", "which_is": "O in iPrOH, bonded to H and C, and to Si of the surface", "atoms_like_it_with_itself": 1, "bond_lengths_ang": {"H": [1.0], "C": [1.5], "surface Si": [1.85]}, "height_over_the_clean_face's_outermost_heavy_atom_ang": 1.6, "binding_energy_eV": {"r²SCAN": 533.83, "RPBE": 533.77, "PBEsol": 533.83}, "shifts": [{"from": "free iPrOH's O bonded to H and C", "eV": {"r²SCAN": 0.05, "RPBE": -0.14, "PBEsol": 0.0}, "initial-state_part_in_r²SCAN_eV": 3.42, "final-state_part_in_r²SCAN_eV": -3.37}], "in_r²SCAN": {"bader_charge_without_and_with_the_hole_e": [-1.34, -0.86], "species'_gain_of_bader_electrons_with_the_hole": 0.44, "correction_for_the_hole's_images_already_included_eV": -0.03}}, {"line": "C 1s", "atom": "C2", "which_is": "C in iPrOH, bonded to H, O and 2 C", "atoms_like_it_with_itself": 1, "bond_lengths_ang": {"H": [1.1], "O": [1.5], "C": [1.51, 1.51]}, "height_over_the_clean_face's_outermost_heavy_atom_ang": 2.8, "binding_energy_eV": {"r²SCAN": 287.16, "RPBE": 287.07, "PBEsol": 287.07}, "shifts": [{"from": "free iPrOH's C bonded to H, O and 2 C", "eV": {"r²SCAN": -0.37, "RPBE": -0.56, "PBEsol": -0.51}, "initial-state_part_in_r²SCAN_eV": 1.95, "final-state_part_in_r²SCAN_eV": -2.32}], "in_r²SCAN": {"bader_charge_without_and_with_the_hole_e": [0.33, -0.68], "species'_gain_of_bader_electrons_with_the_hole": 0.46, "correction_for_the_hole's_images_already_included_eV": -0.07}}, {"line": "C 1s", "atom": "C3", "which_is": "C in iPrOH, bonded to 3 H and C", "atoms_like_it_with_itself": 2, "bond_lengths_ang": {"H": [1.09, 1.09, 1.09], "C": [1.51]}, "height_over_the_clean_face's_outermost_heavy_atom_ang": 3.4, "doubt": "With a hole in every cell the work function is under 2 eV, so the species probably draws too many electrons. In one such test, putting the holes twice as far apart cut those by 30%, and the line by 0.11 eV.", "binding_energy_eV": {"r²SCAN": 285.51, "RPBE": 285.55, "PBEsol": 285.43}, "shifts": [{"from": "free iPrOH's C bonded to 3 H and C", "eV": {"r²SCAN": -0.32, "RPBE": -0.45, "PBEsol": -0.43}, "initial-state_part_in_r²SCAN_eV": 1.51, "final-state_part_in_r²SCAN_eV": -1.83}], "in_r²SCAN": {"bader_charge_without_and_with_the_hole_e": [0.05, -1.1], "species'_gain_of_bader_electrons_with_the_hole": 0.31, "range_of_the_like_atoms'_initial-state_shifts_from_this_one_eV": [0.0, 0.16], "correction_for_the_hole's_images_already_included_eV": -0.16}}, {"line": "Si 2p3/2", "atom": "Si4", "which_is": "surface Si bonded to 4 Ni and Si, and to O of the species", "atoms_like_it_with_itself": 1, "bond_lengths_ang": {"Ni": [2.23, 2.33, 2.37, 2.41], "Si": [2.45], "species O": [1.85]}, "height_over_the_clean_face's_outermost_heavy_atom_ang": 0.0, "binding_energy_eV": {"r²SCAN": 100.03, "RPBE": 100.08, "PBEsol": 100.18}, "shifts": [{"from": "the substrate's own line", "eV": {"r²SCAN": 0.46, "RPBE": 0.41, "PBEsol": 0.41}, "initial-state_part_in_r²SCAN_eV": 0.35, "final-state_part_in_r²SCAN_eV": 0.11}], "in_r²SCAN": {"bader_charge_without_and_with_the_hole_e": [0.77, 0.07], "correction_for_the_hole's_images_already_included_eV": 0.0}}], "agreement_of_the_functionals": {"shifts_whose_sign_they_agree_on": 3, "shifts_whose_sign_they_disagree_on": 0, "other_shifts_within_0.1_eV_of_zero_in_one_or_more": 1, "their_mean_span": "0.14 eV, or 46% of the shifts' mean size"}, "clean_face's_top_atoms'_binding_energies_in_r²SCAN_eV": ["Si bonded to 4 Ni and Si, 0.0 Å deep: 98.99", "Si bonded to 5 Ni, 0.0 Å deep: 99.49", "Si bonded to 6 Ni and Si, 1.7 Å deep: 99.35"], "structure": {"about": "In Å, with z along the outward normal. The atoms with lines are numbered, and the rest of the species and the slab's nearest atoms follow.", "cell_ang": [[10.179, 0.0, 0.0], [0.0, 11.095, 0.0], [0.0, 0.0, 22.0]], "atoms": ["O1 0.00 0.00 0.00", "C2 0.48 -0.84 1.14", "C3 -0.75 -1.43 1.79", "Si4 -0.49 -0.75 -1.62", "C 1.30 0.05 2.04", "H -1.39 -0.65 2.19", "H -1.32 -2.03 1.07", "H -0.44 -2.09 2.60", "H 1.10 -1.62 0.68", "H 2.16 0.46 1.51", "H 0.70 0.87 2.44", "H 1.67 -0.55 2.88", "H 0.63 0.76 -0.18", "Ni -2.19 -2.20 -1.65", "Si 2.09 1.97 -1.53", "Ni -2.07 0.31 -2.97", "Ni 0.39 -2.94 -1.75", "Ni 0.48 0.90 -3.07", "Si 1.42 -1.30 -3.05", "Ni 2.91 -2.19 -1.63", "Ni 0.37 3.38 -1.62", "Si -1.19 -3.21 -3.33", "Si -0.45 -0.24 -4.83", "Si -3.69 -1.32 -3.08"]}, "run_times": ["the ground state of a slab in VASP, in PBEsol and then RPBE and then r²SCAN (92 atoms): 1,900 s on 16 vCPUs (AMD EPYC).", "a core hole of a slab in VASP, in PBEsol and then RPBE and then r²SCAN, 4 runs (92 atoms): 1,666 to 2,016 s each on 16 vCPUs (Intel Xeon)."]}